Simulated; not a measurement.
{"formula": "RbSH", "space_group": "P2_1/m", "property": "band gap under pressure", "method": {"name": "r²SCAN+rVV10, from cells of slightly less and more volume with the shape and atoms relaxed, at 0 K", "program": "dft", "known_error": "In our tests of r²SCAN on nine mostly stiff crystals without moments, the gap's dE/d ln V was on average 1.0 eV from the measured one and its dE/dP 7 meV per GPa, though a soft crystal's error per GPa can be many times that."}, "notes": ["The remaining notes are on the crystal's structure and ground state.", "A real form can lie above another if it is made at high pressure or temperature. DFT can also misrank two forms, as r²SCAN puts rutile above anatase, and hcp Co above bcc.", "The gap in r²SCAN+rVV10 is typically 20 to 30% too narrow, by our tests."], "values": {"gap_slope_with_pressure_meV_per_GPa": 145, "gap_slope_with_log_volume_eV": -2.1, "least_direct_gap_slope_with_log_volume_eV": -2.1, "hydrostatic_bulk_modulus_GPa": 14.5}, "structure": {"cell": {"a": 4.498, "b": 5.12, "c": 6.825, "beta": 102.24}, "sites": [["Rb", "2e", 0.2329, 0.25, 0.2619], ["H", "2e", 0.5278, 0.25, 0.8985], ["S", "2e", 0.2644, 0.25, 0.761]], "relaxed_in": "r²SCAN+rVV10", "starting_structure": "a calculated one from the Materials Project"}, "ground_state": {"method": "r²SCAN+rVV10", "program": "dft", "energy_above_hull_meV_per_atom": 13, "band_gap_eV": 3.65, "magnetic_order": "none"}, "notes_on_the_results": {"notes": ["With 2% less and more volume (steps of 0.02 in ln V), and the shape and atoms relaxed, the pressure changes by +0.30 and −0.28 GPa, which is a bulk modulus of 14.5 GPa. Each 1% of volume changes a by 0.50%, b by 0.12% and c by 0.28%, and the angles too.", "The r²SCAN+rVV10 gap changes by +42 meV when squeezed and by −42 meV when stretched, so dE/d ln V is −2.10 eV and dE/dP is 145.0 meV per GPa.", "The gap stays direct, so the least direct gap has nearly the same slope.", "The remaining notes are on the crystal's structure and ground state.", "The crystal lies 13 meV per atom above another structure of this formula, one built by analogy with a form of CsHS, in space group I4/m."]}, "run_times": {"this_property": ["r²SCAN+rVV10 relaxation in a fixed cell, 9 runs (6 atoms, 270 k-points): from 7 s (2 steps) to 14 s (4 steps) on 16 vCPUs (AMD EPYC), summing to 82 s.", "r²SCAN+rVV10 single point with band energies, 3 runs (6 atoms, 60 k-points, bands at 80 k-points): 7 to 8 s each on 4 vCPUs (AMD EPYC), summing to 22 s.", "Together these used 23 vCPU-minutes."]}}